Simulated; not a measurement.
{"conductor": "Al3Sc (L12)", "space_group": "Pm-3m (221)", "shape": "a free-standing (100) film with both faces ending in Al", "atoms_in_the_bare_cut's_repeat": "Al5Sc", "cover_on_the_upper_face": "O", "nominal_thickness_nm_at_r²SCAN's_lattice": 0.61, "series": ["The (100) films of Al3Sc (L12) with both faces ending in Al, with O on the upper face", "Covers on the 0.61 nm (100) film of Al3Sc (L12) with both faces ending in Al"], "about": "The ballistic conductance counts the channels that are open along the current, with the atoms at rest. It's the most that this perfect periodic structure could pass, with ideal contacts, and isn't a resistivity: a real line conducts far less once it's longer than a mean free path, and roughness can scatter its surface's states most.", "method": "Plane-wave PAW DFT in VASP, in r²SCAN, PBEsol and RPBE, at 450 eV, with the datasets O, Al and Sc_sv, about 13 Å of vacuum and no dipole correction. The structure is r²SCAN's, and in PBEsol and RPBE it's scaled evenly to that method's own bulk volume, without being relaxed again. The self-consistent run, which gives the work function, has a Gaussian smearing of 0.06 eV, and k-points that span 60 Å or more. In its fixed potential we took the bands and their slopes at 1557 k-points in r²SCAN, on a mesh that is 4 times as fine near the Fermi level. Our own script then continued each level linearly across its cell of that mesh, found the chemical potential at 300 K, and averaged the number of open channels over the electrons' energies. The bulk's values are calculated likewise, along the same direction. The nominal thickness is that of a layer that holds the conductor's atoms at the bulk's mean volume for an atom. The adsorption energy is over the bare film and half of a molecule of O2, at 0 K and with no zero-point energy, so a negative one binds. 1 fΩ m² is 10⁻¹⁵ Ω m², and one quantum is 77.5 µS.", "structure_found_by": "It's a flat cut through the crystal. It keeps r²SCAN's bulk lattice along its plane, in the shortest repeat. PBEsol relaxed all its atoms, both as cut and from a shaken start with no symmetry. The shaken one ended no lower, to within 4 meV, so r²SCAN then relaxed the other. Longer repeats and other packings weren't searched, so it needn't be the lowest form, and a real film might reconstruct or break up. One O atom in each repeat was then set on the upper face at 6 places in turn, and the whole film was shaken and relaxed in PBEsol. Those ended up to 0.00 eV apart, and r²SCAN relaxed the lowest, in any symmetry that it nearly had and that cost it no energy. Other coverages, other orders and starts beneath the face weren't tried. The cover has one atom in each repeat of the bare film, or 6.0 per nm². It's perfectly ordered, so it changes the bands but scatters nothing. Its atoms lie 4.1 Å apart, in rows that are 4.1 Å apart and run at 0° to [010] and 45° to [011]. r²SCAN's relaxation has 0.1 eV of smearing, and k-points that span 40 Å or more. With those it also tried a start with parallel moments. No moment of 0.1 μB stayed that lowers the cell by 3 meV, so the final runs start with no spin.", "tests": "Our sums gave free electrons' exact conductance within 1% in one, two and three dimensions, but they can miscount at a node or a small gap, usually upwards, unless the mesh there is very fine. Several metals' bulk conductances are within about 1% of those that a second code, our DFT code, gave by another method, and CoSi's and CuAl2's within 3%. A finer mesh moved most tested bulks' by at most about 1%. In seven films, of Cu, Ru, Mo, NiAl, MoP, CoSi and NbAs, a cutoff of 600 eV, 5 Å more vacuum, denser k-points or a finer mesh for the bands moved r²SCAN's conductance by at most 1.1%, its excess energy by 0.4% and its work function by 0.03 eV (0.7%). ", "lab_check": "The conductance hasn't been checked against measurements. The work functions missed our check, on 24 clean faces of ten elements, in films of 1.5 nm or more, against Derry, Kern and Worth's recommended values (as arXiv:1902.07811 quotes them). On average r²SCAN's were 0.28 eV (5.9%) off, PBEsol's 0.20 eV (4.2%) and RPBE's 0.41 eV (8.7%), mostly too low, where our mark was 5%. Their changes between faces were 38 to 43% off, against a mark of 35%, though about 89% had the right sign.", "results": {"r²SCAN": {"ballistic_conductance_along": {"[010]": {"in_quanta_of_2e2_over_h_per_nm_of_width": 4.58, "per_area_of_the_cross_section_per_fOhm_m2": 0.579, "the_bulk's_per_fOhm_m2": 0.581, "over_the_bulk's": 0.997, "over_the_bare_film's": 0.87, "quanta_with_the_chemical_potential_shifted_by_eV": {"-0.2": 5.24, "-0.1": 5.49, "+0.1": 3.77, "+0.2": 3.57}, "conductivity_over_the_bulk's_if_all_states_had_one_lifetime": 0.754}, "[011]": {"in_quanta_of_2e2_over_h_per_nm_of_width": 3.87, "per_area_of_the_cross_section_per_fOhm_m2": 0.489, "the_bulk's_per_fOhm_m2": 0.571, "over_the_bulk's": 0.855, "over_the_bare_film's": 0.709, "quanta_with_the_chemical_potential_shifted_by_eV": {"-0.2": 4.41, "-0.1": 4.37, "+0.1": 3.33, "+0.2": 3.27}, "conductivity_over_the_bulk's_if_all_states_had_one_lifetime": 0.728}}, "density_of_states_at_the_chemical_potential_per_eV_and_atom_of_the_conductor": 0.413, "the_bulk's_density_of_states": 0.291, "mean_of_the_two_faces'_work_functions_eV": 4.87, "adsorption_energy_eV_per_atom": -4.03}, "PBEsol": {"lengths_scaled_by": 0.9967, "ballistic_conductance_along": {"[010]": {"in_quanta_of_2e2_over_h_per_nm_of_width": 4.6, "per_area_of_the_cross_section_per_fOhm_m2": 0.583, "the_bulk's_per_fOhm_m2": 0.584, "over_the_bulk's": 0.997, "over_the_bare_film's": 0.858, "quanta_with_the_chemical_potential_shifted_by_eV": {"-0.2": 5.3, "-0.1": 5.54, "+0.1": 3.75, "+0.2": 3.69}, "conductivity_over_the_bulk's_if_all_states_had_one_lifetime": 0.735}, "[011]": {"in_quanta_of_2e2_over_h_per_nm_of_width": 3.85, "per_area_of_the_cross_section_per_fOhm_m2": 0.488, "the_bulk's_per_fOhm_m2": 0.576, "over_the_bulk's": 0.846, "over_the_bare_film's": 0.692, "quanta_with_the_chemical_potential_shifted_by_eV": {"-0.2": 4.51, "-0.1": 4.39, "+0.1": 3.3, "+0.2": 3.39}, "conductivity_over_the_bulk's_if_all_states_had_one_lifetime": 0.703}}, "density_of_states_at_the_chemical_potential_per_eV_and_atom_of_the_conductor": 0.443, "the_bulk's_density_of_states": 0.31, "mean_of_the_two_faces'_work_functions_eV": 4.83, "adsorption_energy_eV_per_atom": -3.87}, "RPBE": {"lengths_scaled_by": 1.0122, "ballistic_conductance_along": {"[010]": {"in_quanta_of_2e2_over_h_per_nm_of_width": 4.67, "per_area_of_the_cross_section_per_fOhm_m2": 0.583, "the_bulk's_per_fOhm_m2": 0.574, "over_the_bulk's": 1.02, "over_the_bare_film's": 0.844, "quanta_with_the_chemical_potential_shifted_by_eV": {"-0.2": 5.14, "-0.1": 5.44, "+0.1": 3.83, "+0.2": 4.07}, "conductivity_over_the_bulk's_if_all_states_had_one_lifetime": 0.754}, "[011]": {"in_quanta_of_2e2_over_h_per_nm_of_width": 3.82, "per_area_of_the_cross_section_per_fOhm_m2": 0.477, "the_bulk's_per_fOhm_m2": 0.562, "over_the_bulk's": 0.849, "over_the_bare_film's": 0.666, "quanta_with_the_chemical_potential_shifted_by_eV": {"-0.2": 4.36, "-0.1": 4.35, "+0.1": 3.39, "+0.2": 3.87}, "conductivity_over_the_bulk's_if_all_states_had_one_lifetime": 0.718}}, "density_of_states_at_the_chemical_potential_per_eV_and_atom_of_the_conductor": 0.485, "the_bulk's_density_of_states": 0.328, "mean_of_the_two_faces'_work_functions_eV": 4.71, "adsorption_energy_eV_per_atom": -3.57}}, "agreement_on_the_conductance_per_area": {"[010]": {"range_across_methods_as_percent_of_their_mean": 1, "it_is": "within 3% of the bulk's in at least one method"}, "[011]": {"range_across_methods_as_percent_of_their_mean": 2, "it_is": "below the bulk's in every method"}}, "inside_the_film": {"about": "In r²SCAN. The shares of the conductance along [010] weigh each state by its projections on the atoms' spheres, which favour d orbitals.", "layers": 3, "spacings_of_the_top_layers_in_the_bulk_and_here_A": [[2.043, 2.125], [2.043, 2.06]], "the_cover": {"atoms_per_nm2": 6.0, "height_over_the_conductor's_highest_atom_A": 1.05, "bonds_within_1.25_times_its_shortest_A": {"Al": [1.75, 1.75]}, "percent_of_the_conductance": 9.1}, "percent_of_the_conductance_by_layer_from_the_top": [["Al2", 12.2], ["AlSc", 53.9], ["Al2", 24.8]]}, "structure_in_r²SCAN": {"repeat_A": [[4.0866, 0.0, 0.0], [0.0, 4.0866, 0.0]], "currents'_directions": {"[010]": [1.0, 0.0, 0.0], "[011]": [0.707, 0.707, 0.0]}, "atoms_A": [["Al", 1.813, 3.886, 7.385], ["Al", -0.252, 1.863, 7.385], ["Al", 1.804, 1.855, 9.372], ["Sc", -0.238, 3.899, 9.517], ["Al", 1.921, 4.11, 11.57], ["Al", -0.028, 1.972, 11.57], ["O", 1.144, 1.194, 12.615]]}, "run_times": ["r²SCAN relaxation of a bulk crystal, in VASP, 3 runs (1 to 4 atoms): 12 to 28 s each on 16 vCPUs (AMD EPYC).", "r²SCAN bands of a bulk crystal, in VASP (4 atoms): 249 s on 32 vCPUs (Intel Xeon).", "PBEsol relaxation of a bulk crystal, in VASP, 4 runs (1 to 4 atoms): 6 to 19 s each on 16 vCPUs (AMD EPYC).", "PBEsol bands of a bulk crystal, in VASP (4 atoms): 132 s on 32 vCPUs (AMD EPYC).", "RPBE relaxation of a bulk crystal, in VASP, 4 runs (1 to 4 atoms): 6 to 17 s each on 16 vCPUs (AMD EPYC).", "RPBE bands of a bulk crystal, in VASP (4 atoms): 50 s on 32 vCPUs (AMD EPYC).", "PBEsol relaxation of a film, in VASP, 9 runs (6 to 7 atoms): 23 to 928 s each on 16 vCPUs (AMD EPYC, Intel Xeon).", "r²SCAN relaxation of a film, in VASP, 2 runs (6 to 7 atoms): 47 to 220 s each on 16 vCPUs (AMD EPYC).", "r²SCAN single point of a film, in VASP, 3 runs (6 to 7 atoms): 75 to 203 s each on 16 vCPUs (AMD EPYC).", "r²SCAN bands of a film, in VASP, 2 runs (6 to 7 atoms): 1,227 to 3,723 s each on 16 vCPUs (AMD EPYC).", "r²SCAN single point of a bulk crystal, in VASP, 2 runs (1 to 4 atoms): 20 to 131 s each on 16 vCPUs (AMD EPYC).", "PBEsol bands of a film, in VASP, 2 runs (6 to 7 atoms): 675 to 1,388 s each on 16 vCPUs (AMD EPYC, Intel Xeon).", "PBEsol single point of a bulk crystal, in VASP, 2 runs (1 to 4 atoms): 5 to 25 s each on 16 vCPUs (AMD EPYC).", "RPBE bands of a film, in VASP, 2 runs (6 to 7 atoms): 384 to 1,227 s each on 16 vCPUs (AMD EPYC).", "RPBE single point of a bulk crystal, in VASP, 2 runs (1 to 4 atoms): 37 to 124 s each on 16 vCPUs (AMD EPYC).", "PBEsol relaxation of a film, in VASP, which ended unfinished, 3 runs (7 atoms): 581 to 825 s each on 16 vCPUs (AMD EPYC).", "r²SCAN relaxation of a molecule, in VASP, 2 runs (2 atoms): 24 to 63 s each on 16 vCPUs (AMD EPYC).", "r²SCAN single point of a molecule, in VASP (2 atoms): 34 s on 16 vCPUs (AMD EPYC).", "PBEsol single point of a film, in VASP (6 atoms): 40 s on 16 vCPUs (Intel Xeon).", "PBEsol relaxation of a molecule, in VASP, 2 runs (2 atoms): 14 to 30 s each on 16 vCPUs (AMD EPYC).", "PBEsol single point of a molecule, in VASP (2 atoms): 14 s on 16 vCPUs (AMD EPYC).", "RPBE single point of a film, in VASP (6 atoms): 44 s on 16 vCPUs (AMD EPYC).", "RPBE relaxation of a molecule, in VASP, 2 runs (2 atoms): 17 to 28 s each on 16 vCPUs (AMD EPYC).", "RPBE single point of a molecule, in VASP (2 atoms): 13 s on 16 vCPUs (AMD EPYC)."]}